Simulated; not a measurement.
{"formula": "BaAu5", "space_group": "P6/mmm", "property": "electric field gradients and quadrupole couplings", "method": {"name": "r²SCAN", "program": "dft", "known_error": "These runs use's own PAW data, which differ from the ground state's."}, "notes": ["The gradients are for atoms at rest. Vzz is the tensor's principal value of largest size. A coupling is the size of eQVzz/h, for the isotope's tabulated quadrupole moment Q (Stone, IAEA, INDC(NDS)-0833, 2021). A site's number counts its element's sites in the structure's order.", "Spin–orbit coupling is left out, which can move the gradients at and beside Au. In our tests it moved some heavy elements' by next to nothing, and Bi's in Bi₂Se₃ by over half."], "caution": "Some of these results are doubtful; see the notes after them.", "values": {"sites": {"Ba": {"Vzz_1e21_V_per_m2": 11.7, "asymmetry": 0.0, "isotope": "137Ba", "quadrupole_coupling_size_MHz": 66.9, "highest_NQR_line_MHz": 33.5}, "Au1": {"Vzz_1e21_V_per_m2": -22.7, "asymmetry": 0.0, "Vzz_axis": "along c", "isotope": "197Au", "quadrupole_coupling_size_MHz": 300, "highest_NQR_line_MHz": 150}, "Au2": {"Vzz_1e21_V_per_m2": 24.7, "asymmetry": 0.44, "Vzz_axis": "at right angles to c", "isotope": "197Au", "quadrupole_coupling_size_MHz": 327, "highest_NQR_line_MHz": 169}}}, "structure": {"cell": {"a": 5.829, "c": 4.537}, "sites": [["Ba", "1a", 0, 0, 0], ["Au", "2c", "1/3", "2/3", 0], ["Au", "3g", 0.5, 0, 0.5]], "relaxed_in": "r²SCAN", "starting_structure": "a measured one from the Crystallography Open Database"}, "ground_state": {"method": "r²SCAN", "program": "dft", "energy_above_hull_meV_per_atom": 0, "magnetic_order": "none"}, "notes_on_the_results": {"notes": ["By Löwdin's projections in the DFT code, Au1's d orbitals hold 9.73 electrons, and dxy + dx²−y² − (dxz + dyz)/2 − dz² is +0.04, with z along the axis of Vzz; Au2's d orbitals hold 9.74 electrons, and dxy + dx²−y² − (dxz + dyz)/2 − dz² is −0.02, with z along the axis of Vzz. These counts move charge from anions to cations, so they compare only between sites with like neighbours, and to about 0.03 electron. A positive imbalance makes Vzz more positive, but uneven p orbitals, which aren't counted, often outweigh it.", "The gradient at Au1 and Au2 is less sure than the known error says. Those of linear gold(I) were 11 to 38% too small, and those of square-planar gold(III) up to 1.9 mm/s off, most of all where the measured one is near zero.", "At Ba, a coarser mesh of k-points may change the gradient by up to a quarter, or by 0.04 × 10²¹ V/m² where it is small."]}, "run_times": {"this_property": ["r²SCAN single point with electric field gradients (6 atoms, 3,528 k-points): 48 s on 4 vCPUs (Intel Xeon).", "r²SCAN single point with electric field gradients on a coarser k-mesh as a check (6 atoms, 1,694 k-points): 8 s on 4 vCPUs (AMD EPYC).", "r²SCAN single point (6 atoms, 891 k-points): 19 s on 4 vCPUs (Intel Xeon).", "Together these used 5.0 vCPU-minutes."]}}